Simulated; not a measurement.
{"subject": "a clean grain boundary", "material": "Mo (bcc)", "boundary": "Σ31 (651)[-111] symmetric tilt boundary", "method": "Plane-wave PAW DFT in our DFT code, at 0 K, without vibrations or spin–orbit coupling. The cell is a periodic bicrystal of 62 atoms, with two equivalent boundaries about 13 Å apart. r²SCAN relaxed its atoms (to 0.01 eV/Å, from a shaken start in place of the program's test for saddles) and its third vector, with the other two held at r²SCAN's bulk lattice. The boundary's energy is the bicrystal's excess over the perfect crystal, on the same k-points in the plane. The work of separation is the energy to part one boundary into two faces in the same repeat, so it has no plastic work and no larger reconstruction. The faces are as the cut leaves them, and may keep part of the boundary. r²SCAN relaxed the faces on a coarser mesh, and their energy is on the bicrystal's. The values in PBEsol and RPBE are single points on r²SCAN's structures, scaled evenly to each method's own bulk volume. The bicrystal's mesh has 82 k-points, a Gaussian smearing of 0.15 eV is extrapolated to none, and the smooth cutoff's middle is 450 eV in r²SCAN, 450 eV in PBEsol and 450 eV in RPBE. The search for lower electronic states was on for these energies.", "search": "Potentials only proposed the structures. 1,314 trials, many with annealing, varied the grains' slide and the boundary's number of atoms, in repeats of up to 2 coincidence cells. Most ran on the learned potential NEP89, and the learned potential PET-MAD ranked the best. The first two searches, which were independent, ended on the same energy. r²SCAN relaxed 4 candidates, and this is the lowest that ended soundly, or the simplest within 0.003 J/m² plus 0.7% of it. The cut is the weakest that the potential found among 45 flat and wavy ones, with the two weakest compared in r²SCAN.", "lab_check": "This sort missed its lab check, of clean boundaries in metals. The median of three of our higher-energy boundaries stood for a polycrystal. The energies were measured hot, and ours are at 0 K. Works of separation are unchecked.", "our_tests": "These are of samples from all our crystals. Of 62 boundaries searched again, about three times as long and from other seeds, 4 fell by 3 to 5% in energy and no other by over 1%. In 30, grains 1.7 times as thick changed the energy by 1.3% on average (at most 6.5%), and the excess volume by 0.03 Å (10% of its mean). Relaxing 13 again, with no symmetry and the program's own tolerances and test for saddles, left 12 within 0.5%, while one grain of the other transformed. On six, VASP's r²SCAN was within 3% of our DFT code's in the work of separation, and in the energy within 4%, or 0.003 J/m² for a twin of 0.02.", "geometry": {"relation": "The upper grain is the lower one turned by 180° about the boundary's normal.", "disorientation_deg": 17.9, "lower_grain's_directions": {"x": "[-111]", "y": "[4 -7 11]"}, "r²SCAN_lattice_constants_A": [3.151, 3.151, 3.151], "in_series": ["symmetric tilt about [-111], at 17.9° (the tilt angle, which is 0° on (110))"]}, "boundary_energy_J_m2": {"r²SCAN": 1.801, "PBEsol": 1.765, "RPBE": 1.618}, "work_of_separation_J_m2": {"r²SCAN": 4.57, "PBEsol": 4.82, "RPBE": 3.93}, "agreement": "The methods agree on the sign of the boundary's energy, and span 10% of r²SCAN's value. The methods agree on the sign of the work of separation, and span 19% of r²SCAN's value.", "r²SCAN_form": {"about": "A bond joins atoms within 3.8 Å. An atom is disturbed if its nearest shells, of twelve or more atoms, lie, as a root mean square, over a tenth of the shortest bond from their places in either grain. A hole's radius is the distance from its middle to the nearest nucleus. Counts are for one boundary.", "excess_volume_A3_per_A2": 0.21, "repeat_in_coincidence_cells": 1, "repeat's_area_A2": 39.1, "the_boundary's_plane_is": "a glide plane", "disturbed_atoms_per_nm2": 25.6, "net_bonds_missing_per_nm2": 5.1, "bonds_cut_in_separation_per_nm2": 58.8, "shortest_distances_A": {"bicrystal": {"Mo–Mo": 2.48}, "bulk": {"Mo–Mo": 2.73}}, "roomiest_hole's_radius_A": {"bicrystal": 2.06, "bulk": 1.76}}, "r²SCAN_sites": {"about": "The 11 most disturbed of the boundary's unlike sites, and then the bulk's.", "columns": ["element", "height_over_the_boundary_A", "in_each_repeat", "bonds", "shortest_bond_A", "mean_bond_A", "voronoi_volume_A3", "bader_charge_e"], "rows": [["Mo", 0.64, 2, 12, 2.48, 2.81, 15.1, -0.13], ["Mo", 0.88, 2, 15, 2.73, 3.08, 17.8, 0.08], ["Mo", 2.5, 2, 13, 2.48, 2.88, 15.6, -0.04], ["Mo", 0.61, 2, 14, 2.64, 2.95, 16.3, -0.03], ["Mo", 1.8, 2, 14, 2.64, 3.0, 17.0, 0.01], ["Mo", 1.56, 2, 14, 2.48, 2.93, 15.7, 0.01], ["Mo", 2.82, 2, 14, 2.67, 2.89, 15.3, 0.02], ["Mo", 3.0, 2, 14, 2.67, 2.92, 15.9, 0.0], ["Mo", 3.36, 2, 14, 2.7, 2.94, 16.2, 0.01], ["Mo", 4.38, 2, 14, 2.59, 2.91, 15.5, 0.02], ["Mo", 3.88, 2, 14, 2.59, 2.92, 15.7, 0.01], ["Mo", "bulk", null, 14, 2.73, 2.91, 15.6, 0.0]]}, "r²SCAN_other_forms": [{"repeat_in_coincidence_cells": 1, "boundary_energy_J_m2": 1.81, "excess_volume_A3_per_A2": 0.16}, {"repeat_in_coincidence_cells": 1, "boundary_energy_J_m2": 1.878, "excess_volume_A3_per_A2": 0.22}], "r²SCAN_structure": {"about": "The relaxed bicrystal, in Cartesian Å. One boundary lies at z = 12.61, and the other at about 0.", "cell": [[2.729, 0.0, 0.0], [-0.91, 14.324, 0.0], [0.0, 0.0, 25.229]], "atoms": ["Mo 0.54 3.58 0.61", "Mo 1.43 1.01 0.64", "Mo -0.22 6.19 0.88", "Mo 1.74 9.04 1.56", "Mo 0.79 11.57 1.80", "Mo -0.30 13.93 2.50", "Mo 2.43 2.19 2.82", "Mo 1.58 4.71 3.00", "Mo 0.72 7.25 3.36", "Mo -0.19 9.86 3.88", "Mo 1.59 12.36 4.38", "Mo 1.56 0.59 4.83", "Mo 0.66 3.12 5.13", "Mo -0.21 5.65 5.40", "Mo 1.62 8.20 5.81", "Mo 0.68 10.74 6.31", "Mo -0.25 13.29 6.81", "Mo 2.49 1.51 7.21", "Mo 1.61 4.04 7.48", "Mo 0.72 6.57 7.78", "Mo -0.22 9.13 8.23", "Mo 1.56 11.63 8.74", "Mo 0.64 14.24 9.25", "Mo 0.70 2.45 9.62", "Mo -0.15 4.97 9.80", "Mo 1.67 7.56 10.11", "Mo 0.58 9.91 10.82", "Mo -0.37 12.45 11.05", "Mo 2.49 0.97 11.74", "Mo 0.84 6.15 11.98", "Mo 1.74 3.58 12.00", "Mo 1.28 10.74 13.22", "Mo 0.39 13.31 13.25", "Mo 2.03 8.14 13.49", "Mo 0.08 5.29 14.17", "Mo 1.03 2.75 14.41", "Mo 2.12 0.40 15.11", "Mo -0.61 12.14 15.43", "Mo 0.24 9.61 15.61", "Mo 1.10 7.08 15.98", "Mo 2.01 4.46 16.49", "Mo 0.23 1.97 16.99", "Mo 0.26 13.74 17.45", "Mo 1.16 11.20 17.75", "Mo 2.03 8.67 18.02", "Mo 0.20 6.13 18.42", "Mo 1.14 3.58 18.92", "Mo 2.07 1.04 19.42", "Mo -0.67 12.82 19.83", "Mo 0.21 10.28 20.09", "Mo 1.10 7.75 20.40", "Mo 2.04 5.19 20.85", "Mo 0.26 2.70 21.35", "Mo 1.17 0.09 21.86", "Mo 1.12 11.87 22.23", "Mo 1.97 9.35 22.41", "Mo 0.15 6.76 22.73", "Mo 1.24 4.41 23.43", "Mo 2.19 1.87 23.67", "Mo -0.67 13.35 24.35", "Mo 0.98 8.18 24.59", "Mo 0.08 10.74 24.62"]}, "run_times": ["search for the boundary's low forms, on the learned potential NEP89 (in LAMMPS) and the learned potential PET-MAD, 2 runs: 323 to 338 s each on 16 vCPUs (AMD EPYC).", "r²SCAN relaxation of the bulk, in our DFT code (1 atoms): 12 s on 16 vCPUs (AMD EPYC).", "r²SCAN relaxation of one form of the boundary, with single points of it and of the perfect crystal, in our DFT code, 4 runs (60 to 64 atoms): 156 to 272 s each on 16 vCPUs (AMD EPYC).", "r²SCAN single points of the bicrystal and the perfect crystal, in our DFT code, 3 runs (60 to 64 atoms): 369 to 479 s each on 16 vCPUs (AMD EPYC).", "search for the weakest cut, on the learned potential PET-MAD (62 atoms): 29 s on 16 vCPUs (Intel Xeon).", "r²SCAN relaxation and single point of the cleaved cell, in our DFT code, 2 runs (62 atoms): 772 to 1,158 s each on 16 vCPUs (AMD EPYC).", "PBEsol relaxation of the bulk, in our DFT code (1 atoms): 13 s on 16 vCPUs (AMD EPYC).", "PBEsol single points of the bicrystal and the perfect crystal, in our DFT code (62 atoms): 157 s on 16 vCPUs (AMD EPYC).", "PBEsol single point of the cleaved cell, in our DFT code (62 atoms): 334 s on 16 vCPUs (AMD EPYC).", "RPBE relaxation of the bulk, in our DFT code (1 atoms): 13 s on 16 vCPUs (AMD EPYC).", "RPBE single points of the bicrystal and the perfect crystal, in our DFT code (62 atoms): 231 s on 16 vCPUs (AMD EPYC).", "RPBE single point of the cleaved cell, in our DFT code (62 atoms): 349 s on 16 vCPUs (AMD EPYC)."]}